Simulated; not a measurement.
{"formula": "GeH3Cl", "space_group": "Cmc2_1", "property": "relaxed structure and formation energy", "method": {"name": "r²SCAN+rVV10", "program": "dft", "known_error": "On molecular and organic crystals with hydrogen in our tests, none with a Hubbard U, it put 14 formation energies 0.1 eV per atom below their measured enthalpies, and made volumes 5% too small, on average. Its competing phases and elements may have used any of our builds. Put on one zero, their energies agreed within 0.13 meV per atom in nine of ten, but about one magnetic run in fifty ended in another state."}, "notes": ["A learned potential took the relaxation's first steps, and DFT finished it. No distortion of lower symmetry was looked for, except any that an order of spins or orbitals brings, so the crystal may be unstable against one.", "The hull is built from a list of measured and predicted phases of these elements, in the same method. Most of those were relaxed by a learned potential and then loosely by DFT, which in a few left the potential's cell as it was.", "The formation energy leaves out zero-point energy, which matters with so much hydrogen.", "The cohesive energy is relative to free atoms, and not to free molecules.", "A label such as H1 counts that element's sites, in the structure's order.", "The formation energy is relative to diamond Ge, H₂ molecules and Cl₂ molecules.", "Our list of phases has no other structure of this formula, so none was compared.", "In a crystal of molecules, the gap in r²SCAN+rVV10 was typically 35 to 45% narrower than by G₀W₀ in our tests."], "values": {"formation_energy_eV_per_atom": -0.247, "energy_above_hull_meV_per_atom": 46, "cohesive_energy_eV_per_atom": 2.72, "band_gap_eV": 5.09, "gap_is_direct": false, "least_direct_gap_eV": 5.23, "density_g_per_cm3": 2.37, "volume_Å3_per_atom": 15.6, "magnetic_order": "none", "dimensions_of_bonding": 0, "is_polar": true, "nearest_neighbours_Å": {"Ge–H": 1.51, "Ge–Cl": 2.21}, "neighbours": {"Ge": "3 H at 1.51 Å and 1 Cl at 2.21 Å [GeH₃Cl tetrahedron, angles 103 to 115°]", "H1": "1 Ge at 1.51 Å", "H2": "1 Ge at 1.51 Å", "Cl": "1 Ge at 2.21 Å"}, "lowest_mixture_of_other_formulas": [{"formula": "H2", "space_group": "I4/mmm", "share_of_atoms": 0.533, "formation_energy_eV_per_atom": -0.004, "structure_is_from": "the Materials Project"}, {"formula": "GeHCl3", "space_group": "Pnma", "share_of_atoms": 0.333, "formation_energy_eV_per_atom": -0.874, "structure_is_from": "our own calculations"}, {"formula": "Ge", "share_of_atoms": 0.133}], "energy_above_that_mixture_meV_per_atom": 46}, "structure": {"cell": {"a": 6.935, "b": 5.477, "c": 8.215}, "sites": [["Ge", "4a", 0, 0.0574, 0], ["H", "4a", 0, 0.1857, 0.4123], ["H", "8b", 0.1834, 0.1149, 0.0923], ["Cl", "4a", 0, 0.3284, 0.8001]], "relaxed_in": "r²SCAN+rVV10", "before_relaxation": {"source": "a calculated one from the Materials Project", "space_group": "Cmc2_1", "cell": {"a": 7.269, "b": 5.595, "c": 8.357}, "sites": [["Ge", "4a", 0, 0.0585, 0], ["H", "4a", 0, 0.183, 0.418], ["H", "8b", 0.175, 0.1154, 0.0907], ["Cl", "4a", 0, 0.318, 0.8007]]}}, "notes_on_the_results": {"notes": ["The strongest bonds, judged by their lengths, form separate GeH₃Cl groups, and the shortest contact between those is H–Cl at 2.80 Å. Between atoms other than H it is Ge–Cl at 3.25 Å.", "No moments survive from a start with parallel spins.", "The band gap is indirect, from the zone-boundary point k = (1, 0, 0) to a point near k = (0, 0.39, 0). The least direct gap lies at a point near k = (0, 0.4, 0). Here k is in the reciprocal axes of the conventional cell."]}, "run_times": {"relaxation_and_ground_state": ["r²SCAN+rVV10 single point (10 atoms, 48 k-points, spin-polarised): 9 s on 4 vCPUs (AMD EPYC).", "r²SCAN+rVV10 relaxation (10 atoms, 48 k-points, 10 steps): 19 s on 4 vCPUs (AMD EPYC).", "r²SCAN+rVV10 relaxation (10 atoms, 288 k-points, 2 steps): 7 s on 16 vCPUs (AMD EPYC).", "r²SCAN+rVV10 single point with band energies (10 atoms, 75 k-points, bands at 92 k-points): 6 s on 16 vCPUs (AMD EPYC).", "r²SCAN+rVV10 single point with band energies (10 atoms, 75 k-points, bands at 12 k-points): 7 s on 4 vCPUs (AMD EPYC).", "Together these used 5.8 vCPU-minutes."]}}